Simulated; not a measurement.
{"formula": "AsP3", "space_group": "Cm", "property": "band gap under pressure", "method": {"name": "r²SCAN+rVV10, from cells of slightly less and more volume with the shape and atoms relaxed, at 0 K", "program": "dft", "known_error": "In our tests of r²SCAN on nine mostly stiff crystals without moments, the gap's dE/d ln V was on average 1.0 eV from the measured one and its dE/dP 7 meV per GPa, though a soft crystal's error per GPa can be many times that."}, "notes": ["Its molecules, chains or layers are only weakly bound to one another, so the modulus, and any slope per GPa, is rough."], "caution": "Some of these results are doubtful; see the notes after them.", "structure": {"cell": {"a": 10.798, "b": 3.388, "c": 4.524, "beta": 91.86}, "sites": [["As", "2a", 0, 0, 0], ["P", "2a", 0.209, 0, 0.1915], ["P", "2a", 0.5108, 0, 0.6492], ["P", "2a", 0.708, 0, 0.5155]], "relaxed_in": "r²SCAN+rVV10", "starting_structure": "a calculated one from the Alexandria database"}, "values": {"gap_slope_with_pressure_meV_per_GPa": null, "gap_slope_with_log_volume_eV": null, "least_direct_gap_slope_with_log_volume_eV": null, "hydrostatic_bulk_modulus_GPa": 25.3}, "ground_state": {"method": "r²SCAN+rVV10", "program": "dft", "energy_above_hull_meV_per_atom": 29, "band_gap_eV": 0.1, "magnetic_order": "none"}, "notes_on_the_results": {"notes": ["With 1% less and more volume (steps of 0.01 in ln V), and the shape and atoms relaxed, the pressure changes by +0.26 and −0.24 GPa, which is a bulk modulus of 25.3 GPa. Each 1% of volume changes a by 0.51%, b by 0.01% and c by 0.48%, and the angles too.", "The r²SCAN+rVV10 gap changes by +4 meV when squeezed and by +22 meV when stretched. Those make no single slope. The squeezed side alone gives a dE/d ln V of −0.38 eV and the stretched side 2.16, and neither counts as a result.", "The least direct gap changes by +4 meV when squeezed and by +22 meV when stretched. Those make no single slope. The squeezed side alone gives a dE/d ln V of −0.38 eV and the stretched side 2.16, and neither counts as a result.", "The remaining notes are on the crystal's structure and ground state.", "In r²SCAN+rVV10, a gap as narrow as this crystal's is often half the real one, or less."]}, "run_times": {"this_property": ["r²SCAN+rVV10 relaxation in a fixed cell, 9 runs (4 atoms, 480 k-points): from 5 s (1 step) to 13 s (6 steps) on 16 vCPUs (AMD EPYC), summing to 74 s.", "r²SCAN+rVV10 single point with band energies, 3 runs (4 atoms, 270 k-points, bands at 404 k-points): 6 to 7 s each on 16 vCPUs (AMD EPYC), summing to 20 s.", "Together these used 25 vCPU-minutes."]}}